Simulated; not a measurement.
{"formula": "Y3In2Al", "space_group": "P4/mmm", "property": "optical response and colour of a metal", "method": {"name": "r²SCAN", "program": "dft", "known_error": "In our tests on 21 metals, its reflectance near 633 nm missed the measured one by 4 percentage points in the median, but by 19 to 28 in copper, TiN and AuAl₂, and in an earlier test by 38 in VN."}, "notes": ["The spectrum is that of independent particles, without local fields or spin–orbit coupling. The free electrons' damping isn't calculated, but taken as 0.1 eV. The transitions between bands are smeared by 0.1 eV, and their lifetimes, which would smooth peaks and dips, are left out.", "A reflectance is a flat surface's at normal incidence, and the colour is that of its mirror reflection in daylight. They and ε are means over polarisations. The film is free-standing and has that mean ε, and the sunlight is AM1.5G. The sphere is far smaller than the wavelength, and a value for a range is a mean over photon energy.", "The lowest plasmon is taken as the first energy at which ε₁ rises through zero with an ε₂ under 2, or under 5 if that zero is sharp. The strongest peak of energy loss can lie far higher. Over 8 eV ε₁ often grazes zero, so the plasmon can be many eV wide, and another zero could have counted. Its energy hasn't been tested against measurement."], "values": {"unscreened_plasma_energy_of_free_electrons_eV": 3.57, "least_unscreened_plasma_energy_over_polarisations_eV": 3.0, "polarisation_of_plasmon_and_onset": "across c", "lowest_plasmon_eV": 12.75, "interband_onset_eV": null, "reflectance_percent": {"450 nm": 62, "550 nm": 60, "633 nm": 62, "650 nm": 62}, "permittivity_at_633_nm": {"ε1": -4.7, "ε2": 27}, "interband_ε2": {"0.5 eV": 16, "0.75 eV": 18, "1 eV": 34, "1.25 eV": 38, "1.5 eV": 37, "2 eV": 26, "3 eV": 13, "5 eV": 5.1}, "plasmonic_quality_−ε1/ε2_at_633_nm": 0.17, "colour_CIELAB": {"L*": 82, "a*": 1, "b*": -1, "C*": 2}, "sunlight_absorbed_by_an_opaque_piece_percent": 40, "daylight_through_a_10_nm_film_percent": 18, "width_of_hyperbolic_range_eV": 0.0, "absorption_of_a_small_sphere_in_water_um2_per_um3": {"400 to 700 nm": 13, "700 to 1350 nm": 3.5}, "mean_interband_ε2_from_800_to_2500_nm": 29}, "structure": {"cell": {"a": 3.689, "c": 11.202}, "sites": [["Y", "1a", 0, 0, 0], ["Y", "2g", 0, 0, 0.3422], ["In", "2h", 0.5, 0.5, 0.1712], ["Al", "1d", 0.5, 0.5, 0.5]], "relaxed_in": "r²SCAN", "starting_structure": "a calculated one from the Alexandria database"}, "ground_state": {"method": "r²SCAN", "program": "dft", "energy_above_hull_meV_per_atom": 56, "magnetic_order": "none"}, "notes_on_the_results": {"notes": ["The free electrons' plasma energy is 3.57 eV (3.8 across c and 3.0 along c). The plasmon is given for light polarised across c, where the crystal conducts best. That polarisation's ε₁ first rises through zero at 0.61 eV, but with an ε₂ of 16 that is too damped to count as a plasmon. The lowest zero that is sharp, or has little loss, is the plasmon at 12.75 eV.", "Up to 8 eV, the mean ε₂ of the transitions between bands has local peaks of 38 at 1.3 eV and 7.5 at 6.2 eV. For light polarised across c, the ε₂ of the transitions between bands is already over 1 at 0.3 eV, the lowest energy that is looked at, so no onset is given. A clear window, in which it stays under 1 just above the plasmon, is looked for only where the plasmon lies under 5 eV.", "Between 0.5 and 5 eV, a small sphere of it in water absorbs with its most prominent peak at 4.46 eV, where its cross-section for each volume is 105 μm² per μm³ and ε is −3.0 + 4.4i for the polarisation that absorbs most. The sphere's plasmon needs ε₁ near −3.5 and a small ε₂."]}, "run_times": {"this_property": ["r²SCAN single point with independent-particle optics (6 atoms, 392 k-points, 92 bands, k·p interpolation between the k-points): 69 s on 4 vCPUs (AMD EPYC)."]}}